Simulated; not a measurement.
{"formula": "Ta2O5", "space_group": "Cm", "property": "relaxed structure and formation energy", "method": {"name": "r²SCAN", "program": "dft", "known_error": "On oxides and halides in our tests, it missed measured formation enthalpies by 0.07 eV per atom and volumes by 1% on average. Its competing phases and elements may have used one too. Put on one zero, their energies agreed within 0.13 meV per atom in nine of ten, but about one magnetic run in fifty ended in another state."}, "notes": ["The values with spin–orbit coupling rest on a further run, with no atom moved. All the others leave it out.", "The hull is built from a list of measured and predicted phases of these elements, in the same method. Most of those were relaxed by a learned potential and then loosely by DFT, which in a few left the potential's cell as it was.", "In our tests the cohesive energies of 22 transition metals missed by 0.4 eV per atom on average, and a compound carries its elements' errors in proportion.", "A label such as Ta1 counts that element's sites, in the structure's order.", "The formation energy is relative to bcc Ta and O₂ molecules.", "In a wide-gap oxide of Ti, V, Nb, Ta, Mo or W, the gap in r²SCAN is typically 0 to 15% below the measured edge of absorption, by our tests."], "caution": "Some of these results are doubtful; see the notes after them.", "values": {"formation_energy_eV_per_atom": -3.034, "energy_above_hull_meV_per_atom": 56, "cohesive_energy_eV_per_atom": 7.34, "band_gap_eV": 3.6, "gap_is_direct": false, "least_direct_gap_eV": 3.68, "density_g_per_cm3": 8.2, "volume_Å3_per_atom": 12.78, "magnetic_order": "none", "formation_energy_with_spin_orbit_eV_per_atom": -3.029, "band_gap_with_spin_orbit_eV": 3.56, "least_direct_gap_with_spin_orbit_eV": 3.64, "dimensions_of_bonding": 3, "is_polar": true, "nearest_neighbours_Å": {"Ta–O": 1.85}, "neighbours": {"Ta1": "7 O (5 at 1.88 to 2.02 and 2 at 2.30 Å) [distorted TaO₇ pentagonal bipyramid]", "Ta2": "6 O at 1.87 to 2.13 Å [TaO₆ octahedron, uneven bonds, angles 83 to 100°]", "Ta3": "5 O at 1.85 to 2.02 Å", "Ta4": "7 O at 1.95 to 2.26 Å [distorted TaO₇ pentagonal bipyramid]", "Ta5": "7 O at 1.92 to 2.14 Å", "O1, O4, O7 and O9": "2 Ta at 1.85 to 2.03 Å (123 to 148° apart)", "O2 and O6": "3 Ta at 1.99 to 2.02 Å", "O3": "2 Ta at 1.88 and 1.99 Å (179° apart)", "O5": "3 Ta (2 at 2.01 and 1 at 2.05 Å)", "O8": "3 Ta (1 at 2.00, 1 at 2.02 and 1 at 2.26 Å, the nearest two 142° apart)", "O10": "3 Ta (1 at 1.95, 1 at 2.14 and 1 at 2.30 Å)", "O11": "3 Ta (1 at 1.98, 1 at 2.13 and 1 at 2.14 Å)"}, "shortest_distances_of_other_pairs_Å": {"Ta–Ta": 3.28}, "lowest_mixture_of_other_formulas": [{"formula": "Ta12O29", "space_group": "C2/m", "share_of_atoms": 0.651, "formation_energy_eV_per_atom": -3.042, "structure_is_by_analogy": true}, {"formula": "Ta3O8", "space_group": "Pmma", "share_of_atoms": 0.349, "formation_energy_eV_per_atom": -2.861, "structure_is_from": "the Materials Project"}], "energy_above_that_mixture_meV_per_atom": -56}, "measured": ["Measured on Ta2O5 (Amm2): band gap 4.0 eV (powder, diffuse reflectance).", "Measured on Ta2O5 (phase not stated): band gap 4.2 eV (300 K).", "Measured on Ta2O5 (phase not stated): band gap 4.0 eV (approximate).", "Measured on Ta2O5 (phase not stated): cohesive energy 7.16 eV per atom (atomization enthalpy at 298 K, from measured heats, thermochemical cycle).", "Measured on Ta2O5 (rhombic): cohesive energy 7.1745 eV per atom (0 K).", "Measured on Ta2O5 (α, orthorhombic (low)): density 8.3 g/cm³.", "Measured on Ta2O5 (phase not stated): density 8.2 g/cm³ (printed as specific gravity).", "Measured on Ta2O5 (phase not stated): formation enthalpy -2062 kJ/mol.", "Measured on Ta2O5 (phase not stated): formation enthalpy -2047 kJ/mol (298 K).", "Measured on Ta2O5 (β): formation enthalpy -489 kcal/mol (powder, 298.15 K, combustion bomb calorimetry).", "Measured on Ta2O5 (Pmmm): volume 12.73 Å³/atom (diffraction)."], "structure": {"cell": {"a": 12.646, "b": 6.989, "c": 7.149, "beta": 121.84}, "sites": [["Ta", "2a", 0, 0, 0], ["Ta", "2a", 0.0483, 0, 0.5536], ["Ta", "2a", 0.4796, 0, 0.4523], ["Ta", "2a", 0.5438, 0, 0.0457], ["Ta", "4b", 0.2739, 0.2641, 0.0405], ["O", "2a", 0.0739, 0, 0.3191], ["O", "2a", 0.3158, 0, 0.161], ["O", "2a", 0.5091, 0, 0.7394], ["O", "2a", 0.5946, 0, 0.3662], ["O", "2a", 0.7285, 0, 0.1449], ["O", "2a", 0.8262, 0, 0.9456], ["O", "2a", 0.9562, 0, 0.7042], ["O", "4b", 0.1249, 0.208, 0.0603], ["O", "4b", 0.165, 0.1948, 0.737], ["O", "4b", 0.4239, 0.2005, 0.9943], ["O", "4b", 0.4255, 0.269, 0.3751]], "relaxed_in": "r²SCAN", "before_relaxation": {"source": "a calculated one from the Materials Project", "space_group": "P1", "cell": {"a": 6.925, "b": 7.153, "c": 7.284, "alpha": 62.34, "beta": 89.17, "gamma": 62.77}, "sites": [["Ta", "1a", 0, 0, 0], ["Ta", "1a", 0.0131, 0.4706, 0.4851], ["Ta", "1a", 0.4482, 0.5731, 0.4112], ["Ta", "1a", 0.4939, 0.0389, 0.9249], ["Ta", "1a", 0.5169, 0.4578, 0.9865], ["Ta", "1a", 0.9751, 0.5714, 0.9359], ["O", "1a", 0.0517, 0.4102, 0.2545], ["O", "1a", 0.0616, 0.1706, 0.7278], ["O", "1a", 0.1121, 0.7262, 0.3147], ["O", "1a", 0.2004, 0.6958, 0.9537], ["O", "1a", 0.3009, 0.317, 0.977], ["O", "1a", 0.3206, 0.903, 0.1265], ["O", "1a", 0.374, 0.2817, 0.6246], ["O", "1a", 0.4828, 0.5594, 0.6818], ["O", "1a", 0.5657, 0.3684, 0.2925], ["O", "1a", 0.6004, 0.7225, 0.9257], ["O", "1a", 0.6908, 0.0892, 0.0789], ["O", "1a", 0.6976, 0.6324, 0.3748], ["O", "1a", 0.8068, 0.9298, 0.86], ["O", "1a", 0.8865, 0.307, 0.0025], ["O", "1a", 0.9422, 0.6407, 0.6513]]}}, "notes_on_the_results": {"notes": ["DFT reaches this structure both by itself and after a learned potential has taken the relaxation's first steps. No distortion of lower symmetry was looked for, except any that an order of spins or orbitals brings, so the crystal may be unstable against one.", "The crystal's relaxation began in space group P1 with 21 atoms in the primitive cell, and ended within 0.03 Å of the higher symmetry of space group Cm.", "Through its 5 to 7 O, each Ta shares edges with 0 to 4 Ta, and corners with 4 to 8 Ta.", "The crystal lies 56 meV per atom above another structure of this formula, one built by analogy with a form of Nb₂O₅, in space group C2/c. That structure has a formation energy of −3.090 eV per atom and 12.0 Å³ per atom, and is listed with 14 atoms in its primitive cell. On its own mesh of k-points, that structure's gap is 3.7 eV in r²SCAN.", "Another structure of this formula, one from the Materials Project in space group C2/m, lies 42 meV per atom below the crystal.", "No moments survive from a start with parallel spins.", "The band gap is indirect, from a point near k = (0.72, 0, −0.68) to a point near k = (0, 0.39, 0.5). The least direct gap lies at a point near k = (0, 0.39, 0.5). Here k is in the reciprocal axes of the conventional cell."]}, "run_times": {"relaxation_and_ground_state": ["The learned potential PET-MAD, first guess at the structure, which DFT may not use (21 atoms): 19 s on 4 vCPUs (Intel Xeon).", "r²SCAN single point, 2 runs (21 atoms, spin-polarised): 13 s (36 k-points) and 28 s (48 k-points) on 16 vCPUs (AMD EPYC).", "r²SCAN single point (21 atoms, 3×3×3 k-mesh): 18 s on 4 vCPUs (AMD EPYC).", "r²SCAN relaxation, 4 runs (21 atoms): from 13 s (3×3×3 k-mesh, 8 steps) to 29 s (150 k-points, 2 steps) on 16 vCPUs (AMD EPYC), summing to 81 s.", "r²SCAN single point with band energies, 3 runs (21 atoms, 48 k-points): from 13 s (bands at 39 k-points) to 24 s (bands at 114 k-points) on 16 vCPUs (AMD EPYC), summing to 50 s.", "r²SCAN+SOC single point with band energies (21 atoms, 3×3×3 k-mesh, bands at 14 k-points): 30 s on 16 vCPUs (AMD EPYC).", "Together these used 56 vCPU-minutes."]}}